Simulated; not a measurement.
{"material": "amorphous Ge₆₉Bi₂₄Al₇ oxide", "family": "optical oxide films and glasses", "design": {"base": "Ge", "second": "Al", "second_percent": 7, "third": "Bi", "third_percent": 24, "fourth": null, "fourth_percent": 0}, "nominal_atomic_percent": {"Al": 2.46, "Bi": 8.44, "Ge": 24.25, "O": 64.85}, "method": "One cell of this glass, which learned potentials quenched from the melt and DFT then relaxed. One cell's values scatter about the glass's. Springs kept the hot anions from pairing. So fast a quench leaves more disorder than a real glass has, and the composition may really crystallise or unmix. VASP then calculated the cells in r²SCAN+rVV10 at one k-point, without spin. A cell counts as relaxed if no force is over 0.15 eV/Å. A learned potential proposes how the ions follow a strain or a field, and directions in which it slides are pinned. That can leave one cell's modulus a fifth too high. The moduli are Voigt's averages, an upper bound. Neighbours are counted within 1.32 times the cation's usual distance to its three nearest anions, and their means are over the cations. The mean bond length averages each kind of bond's median. The formation energy is from the elements' crystals and molecules, whose runs had their own cutoff and k-meshes, with no correction. The electrons' responses are plain r²SCAN's. ε∞ and the Born charges are from our DFT code, by perturbation theory on a 3×3×3 mesh, and the ions' part of κ from its r²SCAN+rVV10 forces at one k-point. For the charges and the ions' part, our DFT code first relaxed each cell's atoms and volume again, in r²SCAN+rVV10. ε∞, the other values and any relaxed structure shown are of the cells as VASP had relaxed them. The spectrum is VASP's, of independent electrons on a 2×2×2 mesh, with the empty bands raised by HSE06's shift. Tauc's line is fitted where α is 30,000 to 200,000 per cm, and no gap is given where it ends well below the cells' lowest transitions. The index is at 633 nm, from our DFT code's ε∞, with that spectrum's dispersion.", "check_against_measurements": {"summary": "Against measurements on dense films and bulk glasses of oxides and oxynitrides, this method's mean error, and its root-mean-square error in a change, were: density 1% low and 5% (45 cases); Young's modulus 18% low and 21% (29 cases); index 1% high and 3% (34 cases); dielectric constant κ 3% low and 37% (76 cases); Tauc gap 13% low and 23% (31 cases, and 1 with no value). Over amorphous materials of all sorts, they were 1% high and 2% for 50 bond lengths, and 1% high and 13% for 53 coordination numbers. No formation energy or thermal conductivity was compared. Those cases had ε∞, the Born charges and the forces from VASP, so the index and κ with our DFT code's haven't been compared with measurements.", "properties": {"density": {"bar": "met", "least_change_taken_as_resolved": "12%"}, "Young's modulus": {"bar": "missed, with an error in a change of 21% (23% among films), against a bar of 11% and 64% for predicting no change", "least_change_taken_as_resolved": "26%"}, "refractive index": {"bar": "missed, with an error in a change of 4.1% among films, against a bar of 3.5% and 19% for predicting no change", "least_change_taken_as_resolved": "7%"}, "dielectric constant κ": {"bar": "missed, with an error in a change of 37% (45% among films), against a bar of 15% and 90% for predicting no change", "least_change_taken_as_resolved": "57%"}, "Tauc gap": {"bar": "missed, with an error in a change of 23%, against a bar of 9% and 39% for predicting no change", "least_change_taken_as_resolved": "26%"}, "mean bond length": {"bar": "missed, with an error in a change of 2.7% among films, against a bar of 2% and 22% for predicting no change", "least_change_taken_as_resolved": "4%"}, "mean coordination number": {"bar": "missed, with an error in a change of 13% (15% among films), against a bar of 10% and 69% for predicting no change", "least_change_taken_as_resolved": "17%"}}}, "atoms_in_the_cell": {"Al": 2, "Bi": 8, "Ge": 24, "O": 63}, "density_g_per_cm3": 5.099, "youngs_modulus_gpa": null, "mean_coordination": 4.353, "mean_bond_length_angstrom": 1.898, "formation_energy_ev_per_atom": -1.729, "static_dielectric_constant": 9.143, "refractive_index": 1.856, "tauc_gap_ev": 4.543, "bulk_modulus_gpa": null, "shear_modulus_gpa": null, "electronic_dielectric_constant": 3.332, "hse06_gap_between_levels_at_gamma_ev": 4.435, "failures": [], "structure_from_the_learned_potential": {"cubic_cell_side_angstrom": 11.471, "positions_angstrom": {"Al": [[7.122, 4.024, 8.143], [5.138, 10.588, 10.871]], "Bi": [[3.399, 5.936, 7.236], [0.898, 5.507, 0.843], [0.232, 2.892, 3.644], [8.188, 9.366, 4.892], [1.145, 10.021, 2.245], [8.816, 4.711, 2.767], [4.794, 3.133, 5.404], [4.501, 2.164, 8.438]], "Ge": [[6.326, 6.338, 5.021], [9.993, 4.323, 6.303], [9.6, 4.989, 10.139], [0.066, 10.641, 5.567], [4.762, 9.263, 2.007], [7.824, 0.389, 10.927], [9.734, 7.227, 1.072], [5.629, 2.892, 1.709], [3.902, 8.346, 4.795], [4.118, 8.766, 9.007], [11.349, 6.528, 7.87], [5.224, 11.04, 5.818], [10.157, 1.967, 9.805], [0.144, 1.769, 7.193], [7.887, 8.933, 10.325], [3.085, 4.342, 2.727], [6.593, 0.24, 3.071], [6.287, 4.698, 10.785], [6.855, 7.278, 7.86], [9.46, 0.343, 2.37], [1.183, 9.362, 8.225], [1.284, 0.562, 9.859], [5.033, 6.924, 11.439], [2.717, 1.596, 1.094]], "O": [[10.39, 6.279, 9.325], [7.361, 7.365, 6.15], [8.698, 3.903, 7.319], [9.95, 10.013, 5.795], [9.929, 3.928, 4.585], [7.986, 4.508, 9.783], [10.091, 1.931, 2.491], [1.048, 10.581, 7.016], [6.75, 1.944, 2.663], [8.254, 11.439, 3.717], [11.343, 8.281, 7.93], [7.374, 5.228, 4.259], [5.1, 7.613, 1.556], [8.075, 8.057, 8.815], [4.455, 0.87, 6.654], [10.695, 3.616, 10.03], [5.299, 0.385, 4.237], [4.463, 1.662, 1.264], [4.609, 5.198, 11.416], [2.598, 1.142, 10.861], [4.263, 10.441, 9.359], [2.643, 8.422, 8.129], [3.867, 7.688, 10.377], [8.188, 0.161, 1.161], [6.117, 0.552, 10.798], [6.278, 10.073, 2.465], [10.208, 1.366, 8.161], [9.606, 5.565, 0.333], [3.528, 3.583, 7.084], [1.746, 0.642, 2.164], [3.49, 9.128, 3.232], [10.537, 10.477, 2.375], [6.658, 6.483, 10.839], [8.49, 10.557, 9.975], [8.543, 1.874, 10.392], [2.623, 3.708, 4.26], [5.004, 5.34, 5.58], [1.071, 10.02, 4.313], [6.148, 2.843, 7.187], [4.08, 10.267, 0.769], [11.288, 0.992, 10.729], [1.395, 5.74, 7.952], [6.8, 3.703, 0.705], [11.465, 7.446, 1.215], [11.247, 4.579, 2.384], [6.229, 9.162, 10.83], [2.478, 5.873, 2.194], [2.24, 3.268, 1.481], [5.296, 8.1, 7.902], [5.527, 7.753, 4.309], [4.082, 9.718, 5.869], [5.825, 3.628, 9.486], [1.231, 10.288, 9.728], [0.033, 3.43, 6.681], [8.991, 6.852, 2.597], [4.838, 4.108, 2.693], [2.867, 7.164, 5.487], [6.42, 5.637, 7.94], [1.475, 1.504, 8.357], [10.413, 6.025, 6.468], [0.029, 0.975, 5.609], [8.969, 8.447, 0.128], [6.85, 10.437, 6.118]]}}, "structure_relaxed_by_dft": {"cubic_cell_side_angstrom": 11.339, "positions_angstrom": {"Al": [[7.085, 3.897, 8.021], [5.003, 10.566, 10.7]], "Bi": [[3.358, 5.797, 7.158], [0.871, 5.477, 0.827], [0.314, 2.79, 3.62], [7.988, 9.211, 4.677], [1.141, 9.846, 2.171], [8.771, 4.584, 2.776], [4.747, 3.028, 5.305], [4.426, 2.064, 8.334]], "Ge": [[6.25, 6.23, 4.981], [9.943, 4.103, 6.29], [9.508, 4.971, 10.065], [11.309, 10.418, 5.433], [4.733, 9.19, 1.988], [7.693, 0.472, 10.785], [9.591, 7.197, 1.165], [5.62, 2.988, 1.765], [3.764, 8.18, 4.71], [4.044, 8.673, 8.878], [11.206, 6.425, 7.792], [5.067, 10.899, 5.655], [10.122, 1.958, 9.688], [0.265, 1.568, 7.077], [7.768, 8.868, 10.228], [3.062, 4.401, 2.718], [6.538, 0.338, 3.0], [6.222, 4.671, 10.621], [6.845, 7.198, 7.751], [9.348, 0.382, 2.332], [1.129, 9.263, 8.111], [1.352, 0.529, 9.798], [4.904, 6.857, 11.293], [2.758, 1.582, 1.155]], "O": [[10.307, 6.298, 9.312], [7.301, 7.363, 6.023], [8.718, 3.606, 7.371], [9.734, 9.792, 5.703], [9.828, 3.734, 4.57], [7.897, 4.511, 9.668], [10.029, 1.954, 2.343], [0.911, 10.531, 6.944], [6.723, 2.1, 2.8], [8.176, 0.052, 3.705], [11.186, 8.178, 7.719], [7.303, 5.073, 4.294], [5.115, 7.55, 1.527], [8.035, 8.013, 8.716], [4.273, 0.867, 6.486], [10.634, 3.622, 9.919], [5.141, 0.407, 4.078], [4.51, 1.677, 1.375], [4.536, 5.119, 11.312], [2.703, 1.081, 10.788], [4.135, 10.37, 9.188], [2.588, 8.324, 7.965], [3.706, 7.655, 10.291], [7.95, 0.294, 1.195], [5.992, 0.656, 10.563], [6.247, 9.972, 2.484], [10.226, 1.196, 8.111], [9.493, 5.53, 0.403], [3.47, 3.51, 7.005], [1.759, 0.64, 2.215], [3.392, 8.99, 3.138], [10.374, 10.338, 2.315], [6.492, 6.479, 10.559], [8.428, 10.485, 9.92], [8.493, 1.921, 10.267], [2.58, 3.692, 4.218], [4.882, 5.259, 5.485], [1.015, 9.714, 4.252], [6.114, 2.706, 7.068], [4.025, 10.229, 0.78], [11.265, 1.054, 10.691], [1.358, 5.593, 7.92], [6.785, 3.731, 0.699], [11.331, 7.453, 1.222], [11.164, 4.573, 2.436], [6.093, 9.147, 10.645], [2.472, 5.93, 2.153], [2.269, 3.277, 1.461], [5.235, 7.928, 7.833], [5.423, 7.639, 4.247], [3.924, 9.575, 5.766], [5.733, 3.622, 9.318], [1.191, 10.123, 9.661], [0.159, 3.259, 6.599], [8.891, 6.781, 2.699], [4.824, 4.227, 2.709], [2.727, 6.987, 5.392], [6.518, 5.526, 7.635], [1.606, 1.439, 8.282], [10.231, 5.835, 6.453], [11.329, 0.896, 5.433], [8.725, 8.381, 0.257], [6.693, 10.319, 5.954]]}}, "notes_on_the_results": {"why_null": "Values of youngs_modulus_gpa, bulk_modulus_gpa and shear_modulus_gpa that aren't known to be sound are left out."}, "run_times": ["r²SCAN response to a field in our DFT code, 8 runs (97 to 102 atoms): 28 to 37 s each on one H100.", "r²SCAN+rVV10 relaxation in our DFT code, 4 runs (97 to 102 atoms): 57 to 161 s each on 8 vCPUs (AMD EPYC, Intel Xeon).", "r²SCAN+rVV10 force constants in our DFT code, along moves proposed by the learned potential PET-MAD-S 1.6, 4 runs (97 to 102 atoms): 149 to 750 s each on 8 vCPUs (AMD EPYC, Intel Xeon)."]}